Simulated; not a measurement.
{"formula": "Au6Zn7", "space_group": "R-3m", "property": "electric field gradients and quadrupole couplings", "method": {"name": "r²SCAN", "program": "dft", "known_error": "These runs use's own PAW data, which differ from the ground state's."}, "notes": ["The gradients are for atoms at rest. Vzz is the tensor's principal value of largest size. A coupling is the size of eQVzz/h, for the isotope's tabulated quadrupole moment Q (Stone, IAEA, INDC(NDS)-0833, 2021). A site's number counts its element's sites in the structure's order.", "Spin–orbit coupling is left out, which can move the gradients at and beside Au. In our tests it moved some heavy elements' by next to nothing, and Bi's in Bi₂Se₃ by over half."], "caution": "Some of these results are doubtful; see the notes after them.", "structure": {"cell": {"a": 5.152, "c": 26.495}, "sites": [["Au", "6c", 0, 0, 0.1681], ["Au", "6c", 0, 0, 0.3381], ["Au", "6c", 0, 0, 0.4474], ["Zn", "3a", 0, 0, 0], ["Zn", "18h", 0.1672, 0.8328, 0.7466]], "relaxed_in": "r²SCAN", "starting_structure": "a calculated one from the Alexandria database"}, "values": {"sites": {"Au1": {"Vzz_1e21_V_per_m2": -6.11, "asymmetry": 0.0, "Vzz_axis": "along c", "isotope": "197Au", "quadrupole_coupling_size_MHz": 80.8, "highest_NQR_line_MHz": 40.4}, "Au2": {"Vzz_1e21_V_per_m2": -6.26, "asymmetry": 0.0, "Vzz_axis": "along c (towards a neighbouring Au)", "isotope": "197Au", "quadrupole_coupling_size_MHz": 82.8, "highest_NQR_line_MHz": 41.4}, "Au3": {"Vzz_1e21_V_per_m2": -5.05, "asymmetry": 0.0, "Vzz_axis": "along c (towards a neighbouring Au)", "isotope": "197Au", "quadrupole_coupling_size_MHz": 66.9, "highest_NQR_line_MHz": 33.4}, "Zn1": {"Vzz_1e21_V_per_m2": -5.52, "asymmetry": 0.0, "isotope": "67Zn", "quadrupole_coupling_size_MHz": 16.3, "highest_NQR_line_MHz": 4.89}, "Zn2": {"Vzz_1e21_V_per_m2": 2.57, "asymmetry": 0.99, "isotope": "67Zn", "quadrupole_coupling_size_MHz": 7.57, "highest_NQR_line_MHz": 2.01}}}, "ground_state": {"method": "r²SCAN", "program": "dft", "energy_above_hull_meV_per_atom": 85, "magnetic_order": "none"}, "notes_on_the_results": {"notes": ["At Au2, a coarser mesh of k-points changes the gradient by 7%.", "By Löwdin's projections in the DFT code, Au1's d orbitals hold 9.80 electrons, and dxy + dx²−y² − (dxz + dyz)/2 − dz² is +0.03, with z along the axis of Vzz; Au2's d orbitals hold 9.79 electrons, and dxy + dx²−y² − (dxz + dyz)/2 − dz² is +0.02, with z along the axis of Vzz; Au3's d orbitals hold 9.79 electrons, and dxy + dx²−y² − (dxz + dyz)/2 − dz² is +0.01, with z along the axis of Vzz. These counts move charge from anions to cations, so they compare only between sites with like neighbours, and to about 0.03 electron. A positive imbalance makes Vzz more positive, but uneven p orbitals, which aren't counted, often outweigh it.", "The gradient at Au1, Au2 and Au3 is less sure than the known error says. Those of linear gold(I) were 11 to 38% too small, and those of square-planar gold(III) up to 1.9 mm/s off, most of all where the measured one is near zero.", "At Zn1 and Zn2, a coarser mesh of k-points may change the gradient by up to a quarter, or by 0.04 × 10²¹ V/m² where it is small.", "Where the asymmetry is near 1, Vzz's sign and axis say little."]}, "run_times": {"this_property": ["r²SCAN single point with electric field gradients (13 atoms, 1,323 k-points): 72 s on 4 vCPUs (Intel Xeon).", "r²SCAN single point with electric field gradients on a coarser k-mesh as a check (13 atoms, 500 k-points): 20 s on 4 vCPUs (Intel Xeon).", "r²SCAN single point (13 atoms, 500 k-points): 25 s on 4 vCPUs (AMD EPYC).", "Together these used 7.8 vCPU-minutes."]}}